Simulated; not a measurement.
{"formula": "FeCl3F4", "space_group": "P-1", "property": "Bader charges", "method": {"name": "r²SCAN+U+rVV10 (U = 2.5 eV on Fe), with Bader's analysis of the density", "program": "our DFT code", "known_error": "In our tests on over 100 crystals, our DFT code's and VASP's mean charges of an element differed by 0.01 e in the median, and by about 0.3 e at most, in perchlorates, where our DFT code's match a calculation with all the electrons."}, "notes": ["Sites are numbered by element in the order of the structure's list, and are given only where an element's atoms differ by 0.05 e or more.", "A Bader charge is not an oxidation state: in a salt it's usually smaller, and in an alloy it also counts how the atoms share the space.", "Our own script averages the atoms' charges, and gives any maximum of the density on a bond between two like atoms of a non-metal or metalloid to those atoms.", "Electrons between the atoms, as in an electride, count as an atom's unless the density has a maximum there.", "The remaining notes are on the crystal's structure and ground state.", "r²SCAN+U+rVV10 can choose the wrong magnetic order, or give one to a crystal that really has none."], "caution": "The crystal's structure or ground state is in some doubt; see the notes after the results.", "structure": {"cell": {"a": 3.893, "b": 8.891, "c": 9.558, "alpha": 63.16, "beta": 93.31, "gamma": 89.16}, "sites": [["Fe", "2i", -0.0325, 0.013, 0.3275], ["Cl", "2i", 0.3313, 0.41, 0.0376], ["Cl", "2i", 0.3081, 0.6222, 0.3058], ["Cl", "2i", 0.4139, 0.5911, 0.6277], ["F", "2i", 0.0703, 0.796, 0.8684], ["F", "2i", 0.0161, 0.8459, 0.5564], ["F", "2i", -0.0412, 0.8439, 0.2634], ["F", "2i", 0.5307, 0.9863, 0.6638]], "relaxed_in": "r²SCAN+U+rVV10 (U = 2.5 eV on Fe)", "starting_structure": "a calculated one from the Alexandria database"}, "values": {"mean_charges_e": {"Fe": 2.15, "Cl": 0.22, "F": -0.7}, "charges_of_unlike_sites_e": {"Cl1": 0.24, "Cl2": 0.26, "Cl3": 0.16, "F1": -0.67, "F2": -0.74, "F3": -0.66, "F4": -0.75}, "mean_basin_volumes_Å3": {"Fe": 7.3, "Cl": 23.4, "F": 14.8}}, "ground_state": {"method": "r²SCAN+U+rVV10", "program": "our DFT code", "energy_above_hull_meV_per_atom": 74, "magnetic_order": "antiferromagnetic"}, "notes_on_the_results": {"notes": ["The basins leave out 7% of the cell, where the density is under 0.001 electrons per bohr³.", "The remaining notes are on the crystal's structure and ground state.", "The crystal's relaxation moved far from the starting structure.", "The crystal comes out as a metal with its U, which suits insulators: a U favours moments, and an order of charges or orbitals that would open a gap can be missed."]}, "run_times": {"this_property": ["Our DFT code, r²SCAN+U+rVV10 single point with Bader charges (32 atoms, 180 k-points, spin-polarised): 3.1 min on 16 vCPUs (Intel Xeon)."]}}